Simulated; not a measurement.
{"formula": "Cs3OsH7", "space_group": "Fmm2", "property": "band gap", "method": {"name": "HSE06, without phonons or spin–orbit coupling, but for the values that name the coupling", "program": "dft", "known_error": "In our tests on 13 compounds of Ru, Rh or Os without moments, to which it gave under 2.3 eV, HSE06's gap was always wider than the measured one, by 0.35 eV on average."}, "notes": ["If this gap lies between the filled and the empty d levels of Os, excitations within that shell can absorb light far below it.", "The change that spin–orbit coupling makes to the gap is from HSE06 made self-consistent with it."], "structure": {"cell": {"a": 9.026, "b": 9.778, "c": 8.857}, "sites": [["Cs", "4a", 0, 0, 0], ["Cs", "8b", 0.25, 0.25, 0.2393], ["Os", "4a", 0, 0, 0.4844], ["H", "4a", 0, 0, 0.675], ["H", "8c", 0, 0.1774, 0.485], ["H", "8d", 0.106, 0, 0.3307], ["H", "8d", 0.1783, 0, 0.539]], "relaxed_in": "r²SCAN", "starting_structure": "a calculated one from the Alexandria database"}, "values": {"band_gap_eV": 3.38, "gap_type": "direct", "valence_top_at": "Γ", "conduction_bottom_at": "Γ", "least_direct_gap_eV": 3.38, "band_gap_with_spin_orbit_eV": 3.23, "least_direct_gap_with_spin_orbit_eV": 3.23}, "ground_state": {"method": "r²SCAN", "program": "dft", "energy_above_hull_meV_per_atom": 0, "band_gap_eV": 2.52, "band_gap_with_spin_orbit_eV": 2.4, "magnetic_order": "none"}, "run_times": {"this_property": ["HSE06 single point with band energies (11 atoms, 4×4×4 k-mesh, bands at 1 k-point): 13 s on 16 vCPUs (AMD EPYC).", "HSE06 single point (11 atoms, 3×3×3 k-mesh): 6 s on 16 vCPUs (AMD EPYC).", "HSE06+SOC single point (11 atoms, 3×3×3 k-mesh): 21 s on 16 vCPUs (AMD EPYC).", "Together these used 11 vCPU-minutes."]}}